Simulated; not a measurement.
{"series": "GaN with 16 Sc on cation sites, in a cell of 48 formula units, as a film", "what_changes": "the strain", "about": "These values are gathered from the members' own records, and the series may have further members that aren't given here. A pair of members is compared in the methods that have both. The methods disagree on it if two put it in opposite orders, each by more than any stated margin, and it's otherwise too close to tell if one is within that margin. Signs are counted likewise. A percentage is null where the mean size is within the margin. Agreement between methods doesn't show that they're right.", "quantities": [{"quantity": "the wurtzite phase's gap, in eV", "methods_and_checks": ["DFT, from structures that the learned potential PET-MAD proposed. Each semilocal functional has its own relaxations, and any other method is a single point on those of r²SCAN+rVV10. A film is a bulk cell, strained from its own composition's stress-free wurtzite phase. The gap counts a defect's level. The nearest checks against measurements follow. The HSE06 gap, against AlScN, AlBN, AlYN and ZnMgO films: 12% off on 13 values (mark 10%); the changes are 39% off; 7 of 8 go the right way. This missed our marks."], "members": [{"member": "-3%", "r²SCAN+rVV10": 3.13, "r²SCAN": 3.13, "PBEsol": 2.67, "LDA": 2.86, "HSE06": 3.97}, {"member": "-2%", "r²SCAN+rVV10": 3.12, "r²SCAN": 3.13, "PBEsol": 2.67, "LDA": 2.86, "HSE06": 3.96}, {"member": "-1%", "r²SCAN+rVV10": 3.07, "r²SCAN": 3.07, "PBEsol": 2.62, "LDA": 2.82, "HSE06": 3.89}, {"member": "0%", "r²SCAN+rVV10": 2.93, "r²SCAN": 2.94, "PBEsol": 2.49, "LDA": 2.68, "HSE06": 3.74}, {"member": "1%", "r²SCAN+rVV10": 2.78, "r²SCAN": 2.79, "PBEsol": 2.34, "LDA": 2.54, "HSE06": 3.58}, {"member": "2%", "r²SCAN+rVV10": 2.62, "r²SCAN": 2.64, "PBEsol": 2.19, "LDA": 2.38, "HSE06": 3.42}, {"member": "3%", "r²SCAN+rVV10": 2.46, "r²SCAN": 2.48, "PBEsol": 2.03, "LDA": 2.21, "HSE06": 3.25}], "agreement": {"margin": 0.03, "all methods": {"on_each_member's_sign": {"agree": 7, "disagree": 0}, "on_each_pair's_order": {"agree": 20, "disagree": 0, "too_close_to_tell": 1}}, "r²SCAN against r²SCAN+rVV10": {"on_each_member's_sign": {"agree": 7, "disagree": 0}, "on_each_pair's_order": {"agree": 20, "disagree": 0, "too_close_to_tell": 1}, "mean_difference": 0.01, "mean_absolute_difference_as_percent_of_the_mean_size": 0.3, "mean_absolute_difference_in_changes_between_members_as_percent_of_their_mean_size": 3.0}, "PBEsol against r²SCAN+rVV10": {"on_each_member's_sign": {"agree": 7, "disagree": 0}, "on_each_pair's_order": {"agree": 20, "disagree": 0, "too_close_to_tell": 1}, "mean_difference": -0.443, "mean_absolute_difference_as_percent_of_the_mean_size": 15.4, "mean_absolute_difference_in_changes_between_members_as_percent_of_their_mean_size": 4.2}, "LDA against r²SCAN+rVV10": {"on_each_member's_sign": {"agree": 7, "disagree": 0}, "on_each_pair's_order": {"agree": 20, "disagree": 0, "too_close_to_tell": 1}, "mean_difference": -0.251, "mean_absolute_difference_as_percent_of_the_mean_size": 8.8, "mean_absolute_difference_in_changes_between_members_as_percent_of_their_mean_size": 3.9}, "HSE06 against r²SCAN+rVV10": {"on_each_member's_sign": {"agree": 7, "disagree": 0}, "on_each_pair's_order": {"agree": 20, "disagree": 0, "too_close_to_tell": 1}, "mean_difference": 0.814, "mean_absolute_difference_as_percent_of_the_mean_size": 28.3, "mean_absolute_difference_in_changes_between_members_as_percent_of_their_mean_size": 7.6}}}, {"quantity": "the barrier to uniform reversal by the layered hexagonal structure, in meV per formula unit", "methods_and_checks": ["DFT, from structures that the learned potential PET-MAD proposed. Each semilocal functional has its own relaxations, and any other method is a single point on those of r²SCAN+rVV10. A film is a bulk cell, strained from its own composition's stress-free wurtzite phase. A barrier is its top over the starting state, so it leaves out the larger climb from any lower structure on the way. Barriers have no measured values. The nearest checks against measurements follow, for r²SCAN+rVV10. The steepest slope of a uniform reversal's energy against its polarisation, in stress-free cells, against alloy films' coercive fields: 4.0 times as large on 9 values (mark 50%). This missed our marks. In clamped AlScN it's 6 times. Films switch by nuclei and moving walls. That slope's relative changes, against those of coercive fields: the changes are 39% off; 12 of 14 go the right way. This met our marks."], "members": [{"member": "-3%", "r²SCAN+rVV10": 511.6, "r²SCAN": 499.5, "PBEsol": 484.5, "LDA": 507.3, "HSE06": 507.7}, {"member": "-2%", "r²SCAN+rVV10": 447.8, "r²SCAN": 444.1, "PBEsol": 425.0, "LDA": 442.7, "HSE06": 450.7}, {"member": "-1%", "r²SCAN+rVV10": 380.7, "r²SCAN": 381.8, "PBEsol": 359.6, "LDA": 372.1, "HSE06": 387.6}, {"member": "0%", "r²SCAN+rVV10": 319.8, "r²SCAN": 324.3, "PBEsol": 300.1, "LDA": 308.5, "HSE06": 329.1}, {"member": "1%", "r²SCAN+rVV10": 265.6, "r²SCAN": 272.5, "PBEsol": 247.2, "LDA": 252.3, "HSE06": 276.2}, {"member": "2%", "r²SCAN+rVV10": 217.4, "r²SCAN": 226.0, "PBEsol": 200.3, "LDA": 203.0, "HSE06": 228.8}, {"member": "3%", "r²SCAN+rVV10": 174.6, "r²SCAN": 184.2, "PBEsol": 158.7, "LDA": 159.6, "HSE06": 186.2}], "agreement": {"margin": 2.0, "all methods": {"on_each_member's_sign": {"agree": 7, "disagree": 0}, "on_each_pair's_order": {"agree": 21, "disagree": 0}}, "r²SCAN against r²SCAN+rVV10": {"on_each_member's_sign": {"agree": 7, "disagree": 0}, "on_each_pair's_order": {"agree": 21, "disagree": 0}, "mean_difference": 2.13, "mean_absolute_difference_as_percent_of_the_mean_size": 2.0, "mean_absolute_difference_in_changes_between_members_as_percent_of_their_mean_size": 6.0}, "PBEsol against r²SCAN+rVV10": {"on_each_member's_sign": {"agree": 7, "disagree": 0}, "on_each_pair's_order": {"agree": 21, "disagree": 0}, "mean_difference": -20.3, "mean_absolute_difference_as_percent_of_the_mean_size": 6.1, "mean_absolute_difference_in_changes_between_members_as_percent_of_their_mean_size": 3.0}, "LDA against r²SCAN+rVV10": {"on_each_member's_sign": {"agree": 7, "disagree": 0}, "on_each_pair's_order": {"agree": 21, "disagree": 0}, "mean_difference": -10.3, "mean_absolute_difference_as_percent_of_the_mean_size": 3.1, "mean_absolute_difference_in_changes_between_members_as_percent_of_their_mean_size": 3.5}, "HSE06 against r²SCAN+rVV10": {"on_each_member's_sign": {"agree": 7, "disagree": 0}, "on_each_pair's_order": {"agree": 21, "disagree": 0}, "mean_difference": 6.97, "mean_absolute_difference_as_percent_of_the_mean_size": 2.4, "mean_absolute_difference_in_changes_between_members_as_percent_of_their_mean_size": 4.2}}}, {"quantity": "the barrier on the lowest free path found, in meV per formula unit", "methods_and_checks": ["DFT, from structures that the learned potential PET-MAD proposed. Each semilocal functional has its own relaxations, and any other method is a single point on those of r²SCAN+rVV10. A film is a bulk cell, strained from its own composition's stress-free wurtzite phase. A barrier is its top over the starting state, so it leaves out the larger climb from any lower structure on the way. On a free path the rows of atoms needn't reverse in step, so its barrier depends on the cell's size. The main method is r²SCAN+rVV10. The other methods have only the saddle that is highest in the main one. Barriers have no measured values. The nearest checks against measurements follow, for r²SCAN+rVV10. The steepest slope of a uniform reversal's energy against its polarisation, in stress-free cells, against alloy films' coercive fields: 4.0 times as large on 9 values (mark 50%). This missed our marks. In clamped AlScN it's 6 times. Films switch by nuclei and moving walls. That slope's relative changes, against those of coercive fields: the changes are 39% off; 12 of 14 go the right way. This met our marks."], "members": [{"member": "-3%", "r²SCAN+rVV10": 94.7, "r²SCAN": 86.7, "PBEsol": 87.6, "LDA": 95.2, "HSE06": 81.6}, {"member": "-2%", "r²SCAN+rVV10": 93.1, "r²SCAN": 87.2, "PBEsol": 86.6, "LDA": 92.4, "HSE06": 84.1}, {"member": "-1%", "r²SCAN+rVV10": 90.3, "r²SCAN": 84.9, "PBEsol": 84.1, "LDA": 89.5, "HSE06": 82.2}, {"member": "0%", "r²SCAN+rVV10": 87.6, "r²SCAN": 83.4, "PBEsol": 81.8, "LDA": 86.9, "HSE06": 81.8}, {"member": "1%", "r²SCAN+rVV10": 79.9, "r²SCAN": 76.2, "PBEsol": 74.2, "LDA": 78.7, "HSE06": 74.9}, {"member": "2%", "r²SCAN+rVV10": 75.8, "r²SCAN": 73.3, "PBEsol": 71.2, "LDA": 74.4, "HSE06": 72.5}, {"member": "3%", "r²SCAN+rVV10": 63.3, "r²SCAN": 62.0, "PBEsol": 59.2, "LDA": 61.0, "HSE06": 61.5}], "agreement": {"margin": 2.0, "all methods": {"on_each_member's_sign": {"agree": 7, "disagree": 0}, "on_each_pair's_order": {"agree": 16, "disagree": 1, "too_close_to_tell": 4}}, "r²SCAN against r²SCAN+rVV10": {"on_each_member's_sign": {"agree": 7, "disagree": 0}, "on_each_pair's_order": {"agree": 18, "disagree": 0, "too_close_to_tell": 3}, "mean_difference": -4.43, "mean_absolute_difference_as_percent_of_the_mean_size": 5.3, "mean_absolute_difference_in_changes_between_members_as_percent_of_their_mean_size": 20.5}, "PBEsol against r²SCAN+rVV10": {"on_each_member's_sign": {"agree": 7, "disagree": 0}, "on_each_pair's_order": {"agree": 20, "disagree": 0, "too_close_to_tell": 1}, "mean_difference": -5.71, "mean_absolute_difference_as_percent_of_the_mean_size": 6.8, "mean_absolute_difference_in_changes_between_members_as_percent_of_their_mean_size": 9.6}, "LDA against r²SCAN+rVV10": {"on_each_member's_sign": {"agree": 7, "disagree": 0}, "on_each_pair's_order": {"agree": 20, "disagree": 0, "too_close_to_tell": 1}, "mean_difference": -0.943, "mean_absolute_difference_as_percent_of_the_mean_size": 1.3, "mean_absolute_difference_in_changes_between_members_as_percent_of_their_mean_size": 7.4}, "HSE06 against r²SCAN+rVV10": {"on_each_member's_sign": {"agree": 7, "disagree": 0}, "on_each_pair's_order": {"agree": 16, "disagree": 0, "too_close_to_tell": 5}, "mean_difference": -6.59, "mean_absolute_difference_as_percent_of_the_mean_size": 7.9, "mean_absolute_difference_in_changes_between_members_as_percent_of_their_mean_size": 34.8}}}, {"quantity": "the polarisation that reverses by the layered hexagonal structure, in μC/cm²", "methods_and_checks": ["DFT, from structures that the learned potential PET-MAD proposed. Each semilocal functional has its own relaxations, and any other method is a single point on those of r²SCAN+rVV10. A film is a bulk cell, strained from its own composition's stress-free wurtzite phase. The nearest checks against measurements follow, for r²SCAN+rVV10. The polarisation, against the remanent one of AlScN, AlBN, AlYN, AlGdN, GaScN and ZnMgO films: 7% off on 15 values (mark 10%); the changes are 37% off; 6 of 6 go the right way. This met our marks."], "members": [{"member": "-3%", "r²SCAN+rVV10": 131.6, "r²SCAN": 131.1, "PBEsol": 131.7, "LDA": 134.2}, {"member": "-2%", "r²SCAN+rVV10": 126.7, "r²SCAN": 126.4, "PBEsol": 126.9, "LDA": 129.2}, {"member": "-1%", "r²SCAN+rVV10": 121.7, "r²SCAN": 121.6, "PBEsol": 121.9, "LDA": 124.0}, {"member": "0%", "r²SCAN+rVV10": 116.5, "r²SCAN": 116.6, "PBEsol": 116.8, "LDA": 118.6}, {"member": "1%", "r²SCAN+rVV10": 111.1, "r²SCAN": 111.5, "PBEsol": 111.4, "LDA": 112.9}, {"member": "2%", "r²SCAN+rVV10": 105.3, "r²SCAN": 106.1, "PBEsol": 105.6, "LDA": 106.6}, {"member": "3%", "r²SCAN+rVV10": 99.2, "r²SCAN": 100.4, "PBEsol": 99.4, "LDA": 99.9}], "agreement": {"margin": 0.3, "all methods": {"on_each_member's_sign": {"agree": 7, "disagree": 0}, "on_each_pair's_order": {"agree": 21, "disagree": 0}}, "r²SCAN against r²SCAN+rVV10": {"on_each_member's_sign": {"agree": 7, "disagree": 0}, "on_each_pair's_order": {"agree": 21, "disagree": 0}, "mean_difference": 0.229, "mean_absolute_difference_as_percent_of_the_mean_size": 0.4, "mean_absolute_difference_in_changes_between_members_as_percent_of_their_mean_size": 5.2}, "PBEsol against r²SCAN+rVV10": {"on_each_member's_sign": {"agree": 7, "disagree": 0}, "on_each_pair's_order": {"agree": 21, "disagree": 0}, "mean_difference": 0.229, "mean_absolute_difference_as_percent_of_the_mean_size": 0.2, "mean_absolute_difference_in_changes_between_members_as_percent_of_their_mean_size": 0.6}, "LDA against r²SCAN+rVV10": {"on_each_member's_sign": {"agree": 7, "disagree": 0}, "on_each_pair's_order": {"agree": 21, "disagree": 0}, "mean_difference": 1.9, "mean_absolute_difference_as_percent_of_the_mean_size": 1.6, "mean_absolute_difference_in_changes_between_members_as_percent_of_their_mean_size": 5.7}}}]}